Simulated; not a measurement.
{"formula": "Mg5Ga3", "space_group": "Cmmm", "property": "plasma frequency and Fermi velocity", "method": {"name": "r²SCAN", "program": "The DFT code and BoltzTraP2 26.3.1", "known_error": "In our tests on 28 metals, its plasma frequencies missed the measured ones by 13% in the median and were mostly too high, most of all in the magnets Fe and FeSn, at 1.7 and 2.6 times the measured."}, "notes": ["BoltzTraP2 interpolated the bands from 4176 irreducible k-points. The sums over the Fermi surface are at 300 K, without spin–orbit coupling. The plasma frequency is Drude's, unscreened. All electrons are taken to have one mean free path λ, which isn't calculated. Correlations that make electrons heavier are left out."], "values": {"plasma_frequency_eV": 6.87, "rms_fermi_velocity_1e5_m_per_s": 10.3, "resistivity_times_mean_free_path_1e-16_ohm_m2": 11.4, "lowest_plasma_frequency_eV": 6.68, "highest_plasma_frequency_eV": 7.16, "resistivity_times_mean_free_path_along_best_axis_1e-16_ohm_m2": 10.6, "resistivity_times_mean_free_path_along_worst_axis_1e-16_ohm_m2": 12.1}, "structure": {"cell": {"a": 8.058, "b": 8.829, "c": 4.359}, "sites": [["Mg", "2a", 0, 0, 0], ["Mg", "4e", 0.25, 0.25, 0], ["Mg", "4h", 0.2815, 0, 0.5], ["Ga", "2b", 0.5, 0, 0], ["Ga", "4j", 0, 0.22, 0.5]], "relaxed_in": "r²SCAN", "starting_structure": "a calculated one from the Alexandria database"}, "ground_state": {"method": "r²SCAN", "program": "dft", "energy_above_hull_meV_per_atom": 53, "magnetic_order": "none"}, "notes_on_the_results": {"notes": ["The plasma frequency is 7.16 eV along b, 6.76 along c and 6.68 along a, with a root mean square of 6.87. On their own k-mesh, these sums have 0.33 states per eV and atom at the Fermi level.", "The resistivity times λ is 10.6 × 10⁻¹⁶ Ω m² along b, 11.4 along c and 12.1 along a, with a harmonic mean of 11.4.", "The remaining notes are on the crystal's structure and ground state.", "Another structure of this formula, one built by analogy with a form of Ca₅Ga₃, in space group I4/mcm, lies 23 meV per atom below the crystal."]}, "run_times": {"this_property": ["r²SCAN single point with band energies (8 atoms, 300 k-points, bands at 97 k-points): 16 s on 4 vCPUs (Intel Xeon).", "r²SCAN single point with band energies, 9 runs (8 atoms, 300 k-points): from 4 s (bands at 225 k-points) to 27 s (bands at 1,523 k-points) on 16 vCPUs, summing to 2.0 min.", "BoltzTraP2, band interpolation and Boltzmann transport, 4 runs (8 atoms, 7 bands): from 12 s (97 irreducible k-points) to 22 s (1,523 irreducible k-points) on 4 vCPUs (Intel Xeon), summing to 63 s.", "BoltzTraP2, band interpolation and Boltzmann transport (8 atoms, 7 bands, 4,176 irreducible k-points): 59 s on 32 vCPUs (Intel Xeon).", "Together these used 68 vCPU-minutes."]}}